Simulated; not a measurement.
{"formula": "PuS", "space_group": "R-3m", "property": "electric field gradients and quadrupole couplings", "method": {"name": "r²SCAN", "program": "dft", "known_error": "In our tests on 74 crystals, none a known magnet or with a U, 83 quadrupole couplings lay typically 10% from the measured ones, but small ones can be far off, and in four salts with nearly degenerate d orbitals Fe's Mössbauer splittings were mostly 1.6 to 3 times too large."}, "notes": ["The gradients are for atoms at rest. Vzz is the tensor's principal value of largest size. A coupling is the size of eQVzz/h, for the isotope's tabulated quadrupole moment Q (Stone, IAEA, INDC(NDS)-0833, 2021).", "Spin–orbit coupling is left out, which can move the gradients at and beside Pu. In our tests it moved some heavy elements' by next to nothing, and Bi's in Bi₂Se₃ by over half.", "The gradients are those of the magnetic state, whose order, uneven filling of the orbitals or slight distortion can give a site a gradient or an asymmetry that the structure's symmetry forbids. Where it makes a site's atoms differ, the largest is given. An NQR line leaves out the hyperfine field of that order, which would split it.", "The remaining notes are on the crystal's structure and ground state.", "A partly filled 5f shell has several states in r²SCAN, and a calculation can end in one that is up to 0.1 eV per atom above the lowest, with another gap and another ranking of the magnetic orders. In our tests, r²SCAN's volumes for metals with moments on plutonium ran from 6% too small to 10% too large. An order of the 5f electrons can distort a crystal far more here than it really does: in our tests it strained a cubic one by 3.5%.", "The ground state's moments on plutonium are the spins alone, without the orbital moments that spin–orbit coupling brings. The real moments on plutonium, and their order, may be quite different, and in many such metals they vanish.", "DFT can miss strong correlation in the 5f bands of plutonium, so the real states at the Fermi level may be quite different.", "r²SCAN can give a metal moments that are too large, or that the real one lacks, and can choose the wrong order."], "values": {"sites": {"Pu": {"Vzz_1e21_V_per_m2": null}, "S": {"Vzz_1e21_V_per_m2": -0.08, "asymmetry": 0.0, "Vzz_axis": "along c", "isotope": "33S", "quadrupole_coupling_size_MHz": 0.13, "highest_NQR_line_MHz": 0.065}}}, "structure": {"cell": {"a": 3.88, "c": 10.205}, "sites": [["Pu", "3a", 0, 0, 0], ["S", "3b", 0, 0, 0.5]], "relaxed_in": "r²SCAN", "starting_structure": "a measured one from the Crystallography Open Database"}, "ground_state": {"method": "r²SCAN", "program": "dft", "energy_above_hull_meV_per_atom": 0, "magnetic_order": "antiferromagnetic"}, "notes_on_the_results": {"notes": ["In 10²¹ V/m², Vzz comes out as −14.7 (asymmetry 0.00) at Pu. That isn't given as a value, since the f shell may be partly filled, and this calculation can't be relied on for which of its orbitals are filled.", "By Löwdin's projections, S's p orbital along the axis of Vzz holds 1.46 electrons, and the two across it 1.46 each on average. These counts move charge from anions to cations, so they compare only between sites with like neighbours, and to about 0.03 electron. In our tests an imbalance of under 0.2 electron followed the gradient poorly.", "The remaining notes are on the crystal's structure and ground state.", "The crystal's relaxation began in space group Fm-3m with 2 atoms in the primitive cell, and didn't keep that symmetry.", "Spin–orbit coupling takes the ground state's density of states at the Fermi level from 0.45 to 0.00 per eV per atom."]}, "run_times": {"this_property": ["r²SCAN single point with electric field gradients, 2 runs (4 atoms, spin-polarised): 32 s (4,624 k-points) and 70 s (13,500 k-points) on 16 vCPUs (AMD EPYC).", "r²SCAN single point (4 atoms, 2,916 k-points, spin-polarised): 25 s on 16 vCPUs (AMD EPYC).", "Together these used 34 vCPU-minutes."]}}